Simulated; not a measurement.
{"formula": "AuSbAs2", "space_group": "R3m", "property": "electric field gradients and quadrupole couplings", "method": {"name": "r²SCAN", "program": "dft", "known_error": "These runs use's own PAW data, which differ from the ground state's."}, "notes": ["The gradients are for atoms at rest. Vzz is the tensor's principal value of largest size. A coupling is the size of eQVzz/h, for the isotope's tabulated quadrupole moment Q (Stone, IAEA, INDC(NDS)-0833, 2021). A site's number counts its element's sites in the structure's order.", "Spin–orbit coupling is left out, which can move the gradients at and beside Au and Sb. In our tests it moved some heavy elements' by next to nothing, and Bi's in Bi₂Se₃ by over half."], "caution": "Some of these results are doubtful; see the notes after them.", "structure": {"cell": {"a": 3.895, "c": 19.647}, "sites": [["Au", "3a", 0, 0, 0], ["Sb", "3a", 0, 0, 0.2469], ["As", "3a", 0, 0, 0.49], ["As", "3a", 0, 0, 0.7438]], "relaxed_in": "r²SCAN", "starting_structure": "a calculated one from the Alexandria database"}, "values": {"sites": {"Au": {"Vzz_1e21_V_per_m2": -3.56, "asymmetry": 0.0, "Vzz_axis": "along c", "isotope": "197Au", "quadrupole_coupling_size_MHz": 47.1, "highest_NQR_line_MHz": 23.5}, "Sb": {"Vzz_1e21_V_per_m2": -3.33, "asymmetry": 0.0, "isotope": "121Sb", "quadrupole_coupling_size_MHz": 43.7, "highest_NQR_line_MHz": 13.1}, "As1": {"Vzz_1e21_V_per_m2": -0.52, "asymmetry": 0.0, "isotope": "75As", "quadrupole_coupling_size_MHz": 3.93, "highest_NQR_line_MHz": 1.96}, "As2": {"Vzz_1e21_V_per_m2": -0.51, "asymmetry": 0.0, "isotope": "75As", "quadrupole_coupling_size_MHz": 3.83, "highest_NQR_line_MHz": 1.91}}}, "ground_state": {"method": "r²SCAN", "program": "dft", "energy_above_hull_meV_per_atom": 126, "magnetic_order": "none"}, "notes_on_the_results": {"notes": ["By Löwdin's projections in the DFT code, Au's d orbitals hold 9.58 electrons, and dxy + dx²−y² − (dxz + dyz)/2 − dz² is +0.02, with z along the axis of Vzz. These counts move charge from anions to cations, so they compare only between sites with like neighbours, and to about 0.03 electron. A positive imbalance makes Vzz more positive, but uneven p orbitals, which aren't counted, often outweigh it.", "The gradient at Au is less sure than the known error says. Those of linear gold(I) were 11 to 38% too small, and those of square-planar gold(III) up to 1.9 mm/s off, most of all where the measured one is near zero.", "At Sb, As1 and As2, a coarser mesh of k-points may change the gradient by up to a quarter, or by 0.04 × 10²¹ V/m² where it is small.", "The remaining notes are on the crystal's structure and ground state.", "Another structure of this formula, one from Alexandria in space group C2/m, lies 91 meV per atom below the crystal."]}, "run_times": {"this_property": ["r²SCAN single point with electric field gradients (4 atoms, 13,500 k-points): 1.9 min on 4 vCPUs (Intel Xeon).", "r²SCAN single point with electric field gradients on a coarser k-mesh as a check (4 atoms, 5,324 k-points): 44 s on 4 vCPUs (Intel Xeon).", "r²SCAN single point (4 atoms, 2,916 k-points): 71 s on 4 vCPUs (Intel Xeon).", "Together these used 15 vCPU-minutes."]}}